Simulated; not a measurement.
{"formula": "CaMnO2", "space_group": "Pmmn", "property": "orbital make-up of the electronic states", "method": {"name": "r²SCAN+U (U = 1.7 eV on Mn), with Löwdin's projections of the states", "program": "our DFT code", "known_error": "In our tests on eleven compounds of Cr to Ni, VASP's U, which acts on other orbitals than our DFT code's, gave the d states 1 to 9 points more of the valence edge, in one made the lowest empty state another band's, and moved the d states' centre up by up to 0.4 eV and the anion's p down by up to 0.6 in the five where those were compared, while another choice of orbitals often changes a share by 10 to 60% of itself."}, "notes": ["Our DFT code projects the states on free atoms' orbitals, made orthogonal by Löwdin's method, and our own script averages over energy, so counts and shares are approximate.", "A shell's centre is the mean energy of the middle 80% of its filled states, over all its element's atoms, and its marks are the means around their 10% and 90% points. Its count includes its share of the bonds, so a formally empty shell has one too.", "What a shell has below the lowest energy that is counted, as in the 2s bands of N, O and F, is left out, so its count can be short.", "Energies are from the valence-band top, and states are counted down to −12 eV. A shell may have gaps between its marks, so its centre is a mean and needn't be a level. Weight in a distant band can pull a mark far out, and the centre too.", "The U lowers the filled states of the shell that it acts on and raises the empty ones, so these figures depend on its size.", "The shares of the highest filled and the lowest empty state are means over any states that are degenerate with them. Those within 0.3 eV can differ, since a flatter band nearby can outweigh that state.", "The empty d shell of Ca is projected on for the shares, and not for the counts.", "The d shell of Ca is wide enough to take in part of the neighbours' states, so its weight in the filled states can be too high.", "The remaining notes are on the crystal's structure and ground state.", "In our tests on oxides of divalent Mn or Ni, the gap in r²SCAN with a U was mostly too narrow, by up to 1.8 eV.", "r²SCAN+U can choose the wrong magnetic order, or give one to a crystal that really has none."], "caution": "Some of these results are doubtful; see the notes after them.", "values": {"filled_shells": {"Mn 3d": {"electrons_per_atom": 5.2, "centre_eV": -2.69, "lower_mark_eV": -4.5, "upper_mark_eV": -0.4}, "O 2p": {"electrons_per_atom": 5.3, "centre_eV": -3.03, "lower_mark_eV": -4.6, "upper_mark_eV": -1.1}}, "shares_within_0.3_eV_of_the_valence_band_top_percent": {"O 2p": 48, "Mn 3d": 45, "Ca 3d": 3, "the rest": 4}, "shares_within_0.3_eV_of_the_conduction_band_bottom_percent": {"O 2p": 5, "Mn 3d": 3, "Ca 3d": 1, "the rest": 92}, "shares_of_the_highest_filled_state_percent": {"O 2p": 52, "Mn 3d": 43, "Ca 3d": 2, "the rest": 3}, "shares_of_the_lowest_empty_state_percent": {"Mn 3d": 3, "O 2p": 2, "Ca 3d": 1, "the rest": 95}}, "structure": {"origin_choice": 2, "cell": {"a": 3.247, "b": 4.674, "c": 6.484}, "sites": [["Ca", "2a", 0.25, 0.25, 0.1342], ["Mn", "2a", 0.25, 0.25, 0.6211], ["O", "2b", 0.25, 0.75, 0.1346], ["O", "2b", 0.25, 0.75, 0.6089]], "relaxed_in": "r²SCAN+U (U = 1.7 eV on Mn)", "starting_structure": "a calculated one from the Materials Project"}, "ground_state": {"method": "r²SCAN+U", "program": "our DFT code", "energy_above_hull_meV_per_atom": 19, "magnetic_order": "antiferromagnetic"}, "notes_on_the_results": {"notes": ["The rest of the states lies in shells that aren't named, such as most elements' outer s, or in no orbital, as between the atoms. At the conduction-band bottom it is so large that the named shells are a poor description. Most metals' empty p shells aren't projected on, so their neighbours' counts and shares take in part of that weight."]}, "run_times": {"this_property": ["Our DFT code, r²SCAN+U single point with density of states, 2 runs (16 atoms, 5×5×5 k-mesh, 11×11×11 k-mesh for the density of states, spin-polarised): 76 s to 1.7 min each on 16 vCPUs (AMD EPYC).", "Of these, the runs added for the analysis of the shells (methods run: r²SCAN+U) used 20 vCPU-minutes.", "Of these, the runs added for the analysis of the band edges (methods run: r²SCAN+U) used 27 vCPU-minutes.", "A calculation may also rest on runs that weren't added for it."]}}